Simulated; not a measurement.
{"formula": "Ti5Sb8", "space_group": "I4_122", "property": "Mössbauer parameters", "of": {"nucleus": "121Sb"}, "method": {"name": "r²SCAN", "program": "dft", "known_error": "In our tests its isomer shifts missed 16 measured ones by 0.5 mm/s on average, and its quadrupole couplings missed 83 measured ones of various elements, three of them Sb's, by 10% in the median."}, "notes": ["The parameters are for atoms at rest. Velocities are for the γ ray of 37.13 keV. The coupling is eQVzz, for the ground level's tabulated quadrupole moment Q of −543 mb (Stone, IAEA, INDC(NDS)-0833, 2021). A site's number counts its element's sites in the structure's order.", "The isomer shift is against InSb, from the density at the nucleus by a straight line that is fitted to the measured shifts of 16 sites. In our tests that line put InSb itself at +0.47 mm/s, and not at zero. How well it ranks similar crystals hasn't been tested.", "Spin–orbit coupling is left out, which can move the gradients at and beside Sb. In our tests it moved some heavy elements' by next to nothing, and Bi's in Bi₂Se₃ by over half."], "structure": {"cell": {"a": 6.51, "c": 26.373}, "sites": [["Ti", "4a", 0, 0, 0], ["Ti", "8c", 0, 0, 0.2037], ["Ti", "8c", 0, 0, 0.4017], ["Sb", "8d", 0.3282, 0.3282, 0], ["Sb", "8f", 0.1595, 0.25, 0.125], ["Sb", "16g", 0.1594, 0.7022, 0.9384]], "relaxed_in": "r²SCAN", "starting_structure": "a calculated one from the Open Quantum Materials Database"}, "values": {"sites": {"Sb1": {"isomer_shift_mm_per_s": -0.04, "quadrupole_coupling_mm_per_s": 11.23, "Vzz_1e21_V_per_m2": -25.6, "asymmetry": 0.67, "Vzz_axis": "at 19° to its shortest bond (to Ti)"}, "Sb2": {"isomer_shift_mm_per_s": -0.78, "quadrupole_coupling_mm_per_s": -18.75, "Vzz_1e21_V_per_m2": 42.8, "asymmetry": 0.05, "Vzz_axis": "at 78° to its shortest bond (to Ti)"}, "Sb3": {"isomer_shift_mm_per_s": -0.29, "quadrupole_coupling_mm_per_s": -13.22, "Vzz_1e21_V_per_m2": 30.2, "asymmetry": 0.65, "Vzz_axis": "at 86° to its shortest bond (to Ti)"}}, "mean_isomer_shift_mm_per_s": -0.35}, "ground_state": {"method": "r²SCAN", "program": "dft", "energy_above_hull_meV_per_atom": 19, "magnetic_order": "none"}, "notes_on_the_results": {"notes": ["By Löwdin's projections, Sb1's valence shell holds 1.65 s and 3.52 p electrons, of which the p orbital along the axis of Vzz holds 1.29 electrons, and the two across it 1.11 each on average; Sb2's valence shell holds 1.70 s and 3.50 p electrons, of which the p orbital along the axis of Vzz holds 0.93 electrons, and the two across it 1.28 each on average; Sb3's valence shell holds 1.67 s and 3.53 p electrons, of which the p orbital along the axis of Vzz holds 1.01 electrons, and the two across it 1.26 each on average. These counts move charge from anions to cations, so they compare only between sites with like neighbours, and to about 0.03 electron. In our tests such counts followed large changes of a gradient, but not always those of about 10%. In a few test crystals an s electron was worth about −19 mm/s of shift, and a p electron +1."]}, "run_times": {"this_property": ["r²SCAN single point with electric field gradients, 2 runs (26 atoms): 35 s (100 k-points) and 61 s (243 k-points) on 16 vCPUs (Intel Xeon).", "r²SCAN single point (26 atoms, 243 k-points): 55 s on 16 vCPUs (Intel Xeon).", "Together these used 40 vCPU-minutes."]}}